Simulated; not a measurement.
{"formula": "BiTaO4", "space_group": "C2/c", "property": "spin–orbit splittings at the band edges", "method": {"name": "r²SCAN with spin–orbit coupling", "program": "dft", "known_error": "In our tests on 11 semiconductors with no atom heavier than tellurium, r²SCAN's split-off energies were typically 5% under the measured ones (in Carrier and Wei, arXiv:cond-mat/0403409), while its gaps are usually too narrow, and its spin splittings have had only one test against measurement (Sakano et al., arXiv:1205.3005)."}, "notes": ["The bands, and so the gap, were made self-consistent with spin–orbit coupling, with no atom moved.", "The crystal has an inversion, which with time reversal keeps every level twofold, so no band's spins are split.", "Coordinates of k are in the reciprocal axes of the conventional cell.", "The remaining notes are on the crystal's structure and ground state.", "With spin–orbit coupling a gap in r²SCAN is usually too narrow, so it needn't be nearer the real one than the gap without."], "caution": "The crystal's structure or ground state is in some doubt; see the notes after the results.", "values": {"r²SCAN_gap_without_the_coupling_eV": 2.84, "r²SCAN_gap_with_the_coupling_eV": 2.38, "valence_top_at": "near k = (0.49, 0, 0.17)", "conduction_bottom_at": "near k = (0.33, 1, −0.37)", "valence_spin_splitting_meV": 0, "valence_spin_splitting_coefficient_α_eV_Å": 0, "conduction_spin_splitting_meV": 0, "conduction_spin_splitting_coefficient_α_eV_Å": 0}, "measured": ["Measured on BiTaO4 (phase not stated): band gap 2.7 eV."], "structure": {"cell": {"a": 5.988, "b": 12.754, "c": 5.337, "beta": 112.09}, "sites": [["Bi", "4e", 0, 0.1723, 0.25], ["Ta", "4e", 0, 0.4326, 0.25], ["O", "8f", 0.1891, 0.455, 0.6452], ["O", "8f", 0.2325, 0.3229, 0.2786]], "relaxed_in": "r²SCAN", "starting_structure": "a calculated one from the Alexandria database"}, "ground_state": {"method": "r²SCAN", "program": "dft", "energy_above_hull_meV_per_atom": 147, "magnetic_order": "none"}, "notes_on_the_results": {"notes": ["Without the coupling, neither edge is a threefold level that lies clear of the other bands, so no split-off energy is given.", "The remaining notes are on the crystal's structure and ground state.", "The crystal lies 147 meV per atom above another structure of this formula, a measured one (COD 1532721) in space group Pnna.", "Without spin–orbit coupling, a wide gap in r²SCAN of an oxide of Bi is typically within about 10% of the measured edge of absorption."]}, "run_times": {"this_property": ["r²SCAN+SOC single point with band energies (12 atoms, 48 k-points, with a search for the band edges over many further k-points): 13 s on 16 vCPUs (AMD EPYC)."]}}